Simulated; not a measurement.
{"formula": "MgHfPd", "space_group": "P4/nmm", "property": "relaxed structure and formation energy", "method": {"name": "r²SCAN", "program": "dft", "known_error": "On alloys and other crystals with few anions or none in our tests, it missed measured formation enthalpies by 0.05 eV per atom and volumes by 1.5% on average. Its competing phases and elements may have used one too. Put on one zero, their energies agreed within 0.13 meV per atom in nine of ten, but about one magnetic run in fifty ended in another state."}, "notes": ["A learned potential took the relaxation's first steps, and DFT finished it. No distortion of lower symmetry was looked for, except any that an order of spins or orbitals brings, so the crystal may be unstable against one.", "The values with spin–orbit coupling rest on a further run, with no atom moved. All the others leave it out.", "The hull is built from a list of measured and predicted phases of these elements, in the same method. Most of those were relaxed by a learned potential and then loosely by DFT, which in a few left the potential's cell as it was.", "In our tests the cohesive energies of 22 transition metals missed by 0.4 eV per atom on average, and a compound carries its elements' errors in proportion.", "The states at the Fermi level are averaged over about 0.1 eV.", "The formation energy is relative to hcp Mg, hcp Hf and fcc Pd (ferromagnetic in r²SCAN, unlike the real metal; the moments lower that metal by about 10 meV per Pd atom).", "Our list of phases has no other structure of this formula, so none was compared."], "values": {"formation_energy_eV_per_atom": -0.537, "energy_above_hull_meV_per_atom": 0, "cohesive_energy_eV_per_atom": 4.6, "band_gap_eV": 0.0, "states_at_fermi_level_per_eV_per_atom": 0.52, "unenhanced_sommerfeld_coefficient_mJ_per_K2_per_mol_of_atoms": 1.23, "density_g_per_cm3": 9.29, "volume_Å3_per_atom": 18.43, "magnetic_order": "none", "formation_energy_with_spin_orbit_eV_per_atom": -0.537, "band_gap_with_spin_orbit_eV": 0.0, "states_at_fermi_level_with_spin_orbit_per_eV_per_atom": 0.52, "dimensions_of_bonding": 3, "is_polar": false, "nearest_neighbours_Å": {"Mg–Pd": 2.76, "Hf–Pd": 2.85}, "neighbours": {"Mg": "4 Pd at 2.76 Å, 8 Mg (4 at 3.05 and 4 at 3.29 Å) and 1 Hf at 3.14 Å", "Hf": "4 Pd at 2.85 Å, 8 Hf (4 at 3.05 and 4 at 3.29 Å) and 1 Mg at 3.14 Å", "Pd": "4 Mg at 2.76 Å and 4 Hf at 2.85 Å"}, "shortest_distances_of_other_pairs_Å": {"Pd–Pd": 3.29}, "lowest_mixture_of_other_formulas": [{"formula": "Hf2Pd", "space_group": "I4/mmm", "share_of_atoms": 0.5, "formation_energy_eV_per_atom": -0.514, "structure_is_from": "the Materials Project"}, {"formula": "Mg2Pd", "space_group": "Fd-3m", "share_of_atoms": 0.5, "formation_energy_eV_per_atom": -0.528, "structure_is_from": "the Materials Project"}], "energy_above_that_mixture_meV_per_atom": -16}, "structure": {"origin_choice": 2, "cell": {"a": 3.289, "c": 10.219}, "sites": [["Mg", "2c", 0.25, 0.25, 0.0963], ["Hf", "2c", 0.25, 0.25, 0.4034], ["Pd", "2c", 0.25, 0.25, 0.7578]], "relaxed_in": "r²SCAN", "before_relaxation": {"source": "a calculated one from the Alexandria database", "space_group": "P4/nmm", "origin_choice": 2, "cell": {"a": 3.326, "c": 10.199}, "sites": [["Mg", "2c", 0.25, 0.25, 0.0975], ["Hf", "2c", 0.25, 0.25, 0.4036], ["Pd", "2c", 0.25, 0.25, 0.7547]]}}, "notes_on_the_results": {"notes": ["The relaxed crystal is itself among the listed phases, one from Alexandria.", "No lower state came from starting with parallel spins."]}, "run_times": {"relaxation_and_ground_state": ["The learned potential PET-MAD, first guess at the structure, which DFT may not use (6 atoms): 12 s on 4 vCPUs (Intel Xeon).", "r²SCAN single point, 5 runs (6 atoms): from 6 s (288 k-points, light settings) to 13 s (288 k-points, spin-polarised, light settings) on 4 vCPUs, summing to 44 s.", "r²SCAN relaxation, 2 runs (6 atoms): 12 s (384 k-points, 6 steps) and 27 s (768 k-points, 4 steps) on 4 vCPUs.", "r²SCAN single point with band energies (6 atoms, 392 k-points, bands at 196 k-points): 25 s on 4 vCPUs (Intel Xeon Platinum 8488C).", "r²SCAN single point with density of states (6 atoms, 243 k-points, 1,944-point k-mesh for the density of states): 15 s on 4 vCPUs (Intel Xeon Platinum 8488C).", "r²SCAN+SOC single point with density of states (6 atoms, 243 k-points, 1,944-point k-mesh for the density of states): 30 s on 4 vCPUs (Intel Xeon 6975P-C).", "Together these used 11 vCPU-minutes."]}}